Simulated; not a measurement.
{"formula": "RbCaH3", "space_group": "Pm-3m", "property": "Seebeck coefficient against doping and temperature", "of": {"carriers": "holes"}, "method": {"name": "Boltzmann equation at a constant relaxation time, on HSE06's bands with spin–orbit coupling, as our own script fitted them to its levels and r²SCAN's", "program": "The DFT code and BoltzTraP2 26.3.1", "known_error": "In our only tests with gaps over 1 eV in r²SCAN, on three oxides and TiCoSb, whose gaps reach 2.2 eV, it fell short of all 14 measured coefficients, typically by a third."}, "notes": ["BoltzTraP2 interpolated the bands from 76 k-points that symmetry leaves distinct, and misses further points near the edges by about 1 meV.", "Each mass is that of one parabolic band with as many holes and the same conductivity or Seebeck coefficient.", "While one sign of carrier conducts, the coefficient depends on how the relaxation time changes with energy, and not on its length. The second set of values has scattering in proportion to the density of states, which in doped crystals missed measurements by more, nearly always falling short, and sometimes had the wrong sign.", "Doping only moves the Fermi level in the static crystal's bands, which is crude at 10²¹ per cm³. Phonon drag and polarons are left out, and whether the crystal can be so doped or so heated isn't calculated.", "The remaining notes are on the crystal's structure and ground state.", "The gap in r²SCAN is typically 20 to 30% too narrow, by our tests."], "caution": "Some of these results are doubtful; see the notes after them.", "values": {"net_doping_per_cm3": [1e+18, 1e+19, 1e+20, 1e+21], "seebeck_coefficient_microvolt_per_K": {"300 K": [774, 576, 379, 193], "600 K": [864, 666, 468, 272], "900 K": [904, 706, 507, 310]}, "seebeck_coefficient_with_scattering_by_density_of_states_microvolt_per_K": {"300 K": [686, 488, 293, 116], "600 K": [807, 609, 411, 220], "900 K": [899, 702, 504, 312]}, "conductivity_over_relaxation_time_1e18_per_ohm_m_s": {"300 K": [0.0084, 0.084, 0.83, 7.6], "600 K": [0.0049, 0.049, 0.49, 4.6], "900 K": [0.0035, 0.035, 0.35, 3.4]}, "fermi_level_below_the_valence_band_top_eV": {"300 K": [-0.16, -0.11, -0.04, 0.02], "600 K": [-0.41, -0.29, -0.17, -0.05], "900 K": [-0.67, -0.49, -0.31, -0.13]}, "conductivity_mass_in_electron_masses": {"300 K": [3.3, 3.3, 3.4, 3.7], "600 K": [5.8, 5.8, 5.8, 6.1], "900 K": [8.0, 8.0, 8.0, 8.3]}, "seebeck_mass_in_electron_masses": {"300 K": [8.8, 8.8, 8.8, 9.1], "600 K": [8.8, 8.8, 8.8, 8.7], "900 K": [8.0, 8.0, 8.0, 7.9]}, "highest_power_factor_over_relaxation_time_1e10_W_per_m_K2_s": {"300 K": 28, "600 K": 34, "900 K": 33}, "doping_at_that_power_factor_per_cm3": {"300 K": 1e+21, "600 K": 1e+21, "900 K": 1e+21}, "seebeck_coefficient_at_that_power_factor_microvolt_per_K": {"300 K": 193, "600 K": 272, "900 K": 310}, "gap_of_these_bands_eV": 4.45}, "structure": {"cell": {"a": 4.515}, "sites": [["Rb", "1a", 0, 0, 0], ["Ca", "1b", 0.5, 0.5, 0.5], ["H", "3c", 0, 0.5, 0.5]], "relaxed_in": "r²SCAN", "starting_structure": "a measured one from the Crystallography Open Database"}, "ground_state": {"method": "r²SCAN", "program": "dft", "energy_above_hull_meV_per_atom": 9, "magnetic_order": "none"}, "notes_on_the_results": {"notes": ["The bands are r²SCAN's, corrected by a fit to HSE06's own levels at 56 k-points. Near the edges the fit misses a point that is left out of it by about 1 meV, on average.", "The bands have a gap of 4.45 eV, against a gap of 3.76 eV in r²SCAN with spin–orbit coupling.", "Within 0.3 eV of their top, the valence bands have maxima at M (3 valleys), at M (3 valleys, 0.01 eV lower), at X (3 valleys, 0.10 eV lower) and at R (one valley, 0.24 eV lower). Valleys with a barrier of under 15 meV between them count as one.", "The highest power factor is sought among the dopings of 10¹⁷ to 10²¹ per cm³ that give the coefficient the carriers' own sign, and leave the Fermi level within 0.5 eV of the gap. At 300, 600 and 900 K it is still rising at one of those limits."]}, "run_times": {"this_property": ["r²SCAN+SOC single point with band energies, 5 runs (5 atoms, 5×5×5 k-mesh): from 6 s (bands at 10 k-points) to 9 s (bands at 48 k-points) on 4 vCPUs (AMD EPYC), summing to 39 s.", "Gaussian-process model of a hybrid's correction to the bands, 3 runs: 1 s each on 4 vCPUs (AMD EPYC), summing to 3 s.", "HSE06+SOC single point with band energies, 2 runs (5 atoms, 54 k-points, light settings): 14 s (bands at 20 k-points) and 17 s (bands at 28 k-points) on 16 vCPUs (AMD EPYC).", "BoltzTraP2, band interpolation and Boltzmann transport (5 atoms, 4 bands, 76 irreducible k-points): 6 s on 4 vCPUs (AMD EPYC).", "BoltzTraP2, band interpolation and search for valleys (5 atoms, 4 bands, 76 irreducible k-points): 2 s on 4 vCPUs (Intel Xeon).", "Together these used 12 vCPU-minutes."]}}